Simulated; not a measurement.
{"series": "Ions by the loss of iPrCp from M(iPrCp)2, in the gas", "what_changes": "the central atom, M", "about": "These values are gathered from the members' own records, and the series may have further members that aren't given here. A pair of members is compared in the methods that have both. The methods disagree on it if two put it in opposite orders, each by more than any stated margin, and it's otherwise too close to tell if one is within that margin. Signs are counted likewise. A percentage is null where the mean size is within the margin. Agreement between methods doesn't show that they're right.", "quantities": [{"quantity": "the threshold at 0 K of dissociative attachment, with the electron on what is lost, in eV", "methods_and_checks": ["A threshold is the least energy that an electron has to bring for the parts at rest, with no barrier or resonance calculated, and a negative one means that the step gives out energy. Single points in PySCF, in a triple-zeta basis with diffuse functions (quadruple zeta for CCSD(T)), on ωB97X-D3(BJ) structures, with a shared spin–orbit shift and, unless the value is vertical, zero-point energy. A member may never have been made. Each ion has the lowest form that any start reached. Other isomers weren't searched for, and may lie lower. Thresholds of attachment aren't checked against measurements."], "members": [{"member": "e⁻ + La(iPrCp)2 → La(iPrCp) + iPrCp⁻", "note": "The methods disagree on the spin of La(iPrCp): the triplet is lower in PBE0-D3(BJ) and r²SCAN-D4, by up to 0.03 eV. The relaxed La(iPrCp) is taken as the singlet in every method. In ωB97M-V, La(iPrCp) is a mixture of spins (⟨S²⟩ is 0.43, against 0.00 for a pure singlet), and no energy is corrected for that.", "ωB97M-V": 2.57, "PBE0-D3(BJ)": 2.52, "r²SCAN-D4": 2.4, "B2GP-PLYP-D3(BJ)": 2.7}, {"member": "e⁻ + Mo(iPrCp)2 → Mo(iPrCp) + iPrCp⁻", "ωB97M-V": 3.88, "PBE0-D3(BJ)": 3.77, "r²SCAN-D4": 3.58, "B2GP-PLYP-D3(BJ)": 4.08}, {"member": "e⁻ + Ru(iPrCp)2 → Ru(iPrCp) + iPrCp⁻", "ωB97M-V": 4.26, "PBE0-D3(BJ)": 4.26, "r²SCAN-D4": 4.25, "B2GP-PLYP-D3(BJ)": 4.62}], "agreement": {"margin": 0.05, "all methods": {"on_each_member's_sign": {"agree": 3, "disagree": 0}, "on_each_pair's_order": {"agree": 3, "disagree": 0}}, "PBE0-D3(BJ) against ωB97M-V": {"on_each_member's_sign": {"agree": 3, "disagree": 0}, "on_each_pair's_order": {"agree": 3, "disagree": 0}, "mean_difference": -0.0533, "mean_absolute_difference_as_percent_of_the_mean_size": 1.5, "mean_absolute_difference_in_changes_between_members_as_percent_of_their_mean_size": 6.5}, "r²SCAN-D4 against ωB97M-V": {"on_each_member's_sign": {"agree": 3, "disagree": 0}, "on_each_pair's_order": {"agree": 3, "disagree": 0}, "mean_difference": -0.16, "mean_absolute_difference_as_percent_of_the_mean_size": 4.5, "mean_absolute_difference_in_changes_between_members_as_percent_of_their_mean_size": 17.2}, "B2GP-PLYP-D3(BJ) against ωB97M-V": {"on_each_member's_sign": {"agree": 3, "disagree": 0}, "on_each_pair's_order": {"agree": 3, "disagree": 0}, "mean_difference": 0.23, "mean_absolute_difference_as_percent_of_the_mean_size": 6.4, "mean_absolute_difference_in_changes_between_members_as_percent_of_their_mean_size": 13.6}}}, {"quantity": "the threshold at 0 K of dissociative ionisation, in eV", "methods_and_checks": ["A threshold is the least energy that an electron has to bring for the parts at rest, with no barrier or resonance calculated, and a negative one means that the step gives out energy. Single points in PySCF, in a triple-zeta basis with diffuse functions (quadruple zeta for CCSD(T)), on ωB97X-D3(BJ) structures, with a shared spin–orbit shift and, unless the value is vertical, zero-point energy. A member may never have been made. Each ion has the lowest form that any start reached. Other isomers weren't searched for, and may lie lower. The check that follows covers only the members that are marked as within it. On 16 measured thresholds of dissociative ionisation (of halomethanes, three hydrides and three carbonyls), ωB97M-V is off by a mean of 0.25 eV (2.1%), which passes the limit of 3% that was set beforehand, as do its trends."], "members": [{"member": "e⁻ + La(iPrCp)2 → La(iPrCp)⁺ (rearranged) + iPrCp + 2 e⁻", "note": "La(iPrCp)⁺ has 1 new La–C contact at a bonding distance (2.94 Å) and 2 new La–H contacts at a bonding distance (2.63, 2.67 Å). So this value isn't comparable with an intact ion's.", "ωB97M-V": 8.83, "PBE0-D3(BJ)": 8.72, "r²SCAN-D4": 8.62, "B2GP-PLYP-D3(BJ)": 9.02}, {"member": "e⁻ + Mo(iPrCp)2 → Mo(iPrCp)⁺ (rearranged) + iPrCp + 2 e⁻", "note": "Mo(iPrCp)⁺ has 1 new Mo–C contact at a bonding distance (2.53 Å). So this value isn't comparable with an intact ion's.", "ωB97M-V": 11.02, "PBE0-D3(BJ)": 10.9, "r²SCAN-D4": 10.83, "B2GP-PLYP-D3(BJ)": 11.16}, {"member": "e⁻ + Ru(iPrCp)2 → Ru(iPrCp)⁺ + iPrCp + 2 e⁻", "ωB97M-V": 11.47, "PBE0-D3(BJ)": 11.38, "r²SCAN-D4": 11.34, "B2GP-PLYP-D3(BJ)": 11.73}], "agreement": {"margin": 0.05, "all methods": {"on_each_member's_sign": {"agree": 3, "disagree": 0}, "on_each_pair's_order": {"agree": 3, "disagree": 0}}, "PBE0-D3(BJ) against ωB97M-V": {"on_each_member's_sign": {"agree": 3, "disagree": 0}, "on_each_pair's_order": {"agree": 3, "disagree": 0}, "mean_difference": -0.107, "mean_absolute_difference_as_percent_of_the_mean_size": 1.0, "mean_absolute_difference_in_changes_between_members_as_percent_of_their_mean_size": 1.1}, "r²SCAN-D4 against ωB97M-V": {"on_each_member's_sign": {"agree": 3, "disagree": 0}, "on_each_pair's_order": {"agree": 3, "disagree": 0}, "mean_difference": -0.177, "mean_absolute_difference_as_percent_of_the_mean_size": 1.7, "mean_absolute_difference_in_changes_between_members_as_percent_of_their_mean_size": 3.0}, "B2GP-PLYP-D3(BJ) against ωB97M-V": {"on_each_member's_sign": {"agree": 3, "disagree": 0}, "on_each_pair's_order": {"agree": 3, "disagree": 0}, "mean_difference": 0.197, "mean_absolute_difference_as_percent_of_the_mean_size": 1.9, "mean_absolute_difference_in_changes_between_members_as_percent_of_their_mean_size": 4.5}}}, {"quantity": "the threshold at 0 K of dissociative attachment, with the electron on what remains, in eV", "methods_and_checks": ["A threshold is the least energy that an electron has to bring for the parts at rest, with no barrier or resonance calculated, and a negative one means that the step gives out energy. Single points in PySCF, in a triple-zeta basis with diffuse functions (quadruple zeta for CCSD(T)), on ωB97X-D3(BJ) structures, with a shared spin–orbit shift and, unless the value is vertical, zero-point energy. A member may never have been made. Each ion has the lowest form that any start reached. Other isomers weren't searched for, and may lie lower. Thresholds of attachment aren't checked against measurements."], "members": [{"member": "e⁻ + La(iPrCp)2 → La(iPrCp)⁻ + iPrCp", "note": "In the reference determinant of B2GP-PLYP-D3(BJ), La(iPrCp)⁻ is a mixture of spins (⟨S²⟩ is 1.13, against 0.75 for a pure doublet), which makes B2GP-PLYP-D3(BJ) less sure.", "ωB97M-V": 3.72, "PBE0-D3(BJ)": 3.57, "r²SCAN-D4": 3.4, "B2GP-PLYP-D3(BJ)": 3.93}, {"member": "e⁻ + Mo(iPrCp)2 → Mo(iPrCp)⁻ + iPrCp", "ωB97M-V": 4.62, "PBE0-D3(BJ)": 4.45, "r²SCAN-D4": 4.14, "B2GP-PLYP-D3(BJ)": 4.89}, {"member": "e⁻ + Ru(iPrCp)2 → Ru(iPrCp)⁻ + iPrCp", "note": "The methods disagree on the spin of Ru(iPrCp)⁻: the quintet is lower in ωB97M-V, by up to 0.07 eV. The relaxed Ru(iPrCp)⁻ is taken as the triplet in every method.", "ωB97M-V": 5.57, "PBE0-D3(BJ)": 5.37, "r²SCAN-D4": 5.19, "B2GP-PLYP-D3(BJ)": 5.86}], "agreement": {"margin": 0.05, "all methods": {"on_each_member's_sign": {"agree": 3, "disagree": 0}, "on_each_pair's_order": {"agree": 3, "disagree": 0}}, "PBE0-D3(BJ) against ωB97M-V": {"on_each_member's_sign": {"agree": 3, "disagree": 0}, "on_each_pair's_order": {"agree": 3, "disagree": 0}, "mean_difference": -0.173, "mean_absolute_difference_as_percent_of_the_mean_size": 3.7, "mean_absolute_difference_in_changes_between_members_as_percent_of_their_mean_size": 2.7}, "r²SCAN-D4 against ωB97M-V": {"on_each_member's_sign": {"agree": 3, "disagree": 0}, "on_each_pair's_order": {"agree": 3, "disagree": 0}, "mean_difference": -0.393, "mean_absolute_difference_as_percent_of_the_mean_size": 8.5, "mean_absolute_difference_in_changes_between_members_as_percent_of_their_mean_size": 8.6}, "B2GP-PLYP-D3(BJ) against ωB97M-V": {"on_each_member's_sign": {"agree": 3, "disagree": 0}, "on_each_pair's_order": {"agree": 3, "disagree": 0}, "mean_difference": 0.257, "mean_absolute_difference_as_percent_of_the_mean_size": 5.5, "mean_absolute_difference_in_changes_between_members_as_percent_of_their_mean_size": 4.3}}}]}